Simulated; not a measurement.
{"formula": "Sr2FeSnO6", "space_group": "P4/mmm", "property": "magnetic ground state among collinear orders", "method": {"name": "r²SCAN+U (U = 2.5 eV on Fe)", "program": "dft", "known_error": "On oxides and halides with a U in our tests, it told rightly whether a magnet has a net moment or is an antiferromagnet in 158 of 184, missed measured ordered moments by 0.3 μB on average, and gave an order to 10 of 11 that really have none. Its competing phases and elements may have used any of our builds. Put on one zero, their energies agreed within 0.13 meV per atom in nine of ten, but about one magnetic run in fifty ended in another state."}, "notes": ["The moments are spins alone, and a site's is that within a sphere whose radius is about 0.4 of its atom's shortest bond.", "A label such as O2 counts that element's sites, in the structure's order.", "The values with spin–orbit coupling rest on a further run, with no atom moved and the spins started along c. All the others leave it out.", "The polarisation is averaged over about 0.1 eV."], "caution": "Some of these results are doubtful; see the notes after them.", "structure": {"cell": {"a": 3.98, "c": 7.866}, "sites": [["Sr", "2g", 0, 0, 0.2345], ["Fe", "1c", 0.5, 0.5, 0], ["Sn", "1d", 0.5, 0.5, 0.5], ["O", "2e", 0, 0.5, 0.5], ["O", "2f", 0, 0.5, 0], ["O", "2h", 0.5, 0.5, 0.2382]], "relaxed_in": "r²SCAN+U (U = 2.5 eV on Fe)", "starting_structure": "a calculated one from the Materials Project"}, "values": {"magnetic_order": "ferromagnetic", "kind_of_order_is_decided_in_this_method": false, "net_moment_μB_per_formula_unit": 4.0, "magnetisation_T": 0.37, "site_moments_μB": {"Fe": 3.47, "O2": 0.04, "O3": 0.03}, "spin_polarisation_at_fermi_level_percent": 100, "whole_band_gap_of_the_insulating_spin_eV": 1.4, "with_spin_orbit": {"sizes_of_spin_moments_μB": {"Fe": 3.47}, "net_spin_moment_μB_per_formula_unit": 4.0}, "without_it_on_the_same_k_points": {"sizes_of_spin_moments_μB": {"Fe": 3.47}, "net_spin_moment_μB_per_formula_unit": 4.0}, "list_of_orders": [{"order": "parallel spins", "energy_meV_per_magnetic_atom": 0}, {"order": "spins opposed in none of the Fe–Fe pairs at 3.98 Å and all at 7.87 Å", "energy_meV_per_magnetic_atom": 1.9}, {"order": "spins opposed in 1/4 of the Fe–Fe pairs at 3.98 Å and none at 7.87 Å", "energy_meV_per_magnetic_atom": 15.3}, {"order": "spins opposed in half of the Fe–Fe pairs at 3.98 Å and none at 7.87 Å", "energy_meV_per_magnetic_atom": 117}, {"order": "spins opposed in all of the Fe–Fe pairs at 3.98 Å and none at 7.87 Å", "energy_meV_per_magnetic_atom": 250}]}, "ground_state": {"method": "r²SCAN+U", "program": "dft", "energy_above_hull_meV_per_atom": 42}, "notes_on_the_results": {"notes": ["By their coarse meshes of k-points, the list's energies can be several meV off.", "The magnetic order is undecided, since the lowest states are too close to rank with confidence. One of them has opposed spins and no net moment, and the values are for another. The pairs that O bridges at over 140° are Fe–O–Fe at 3.98 Å (180°).", "This is the lowest state found from eight collinear starts. The list's distances and energies, per Fe, are from rougher runs with fewer k-points, on the structure relaxed from parallel spins. With the full k-points, and relaxed only where that promised a gain, the best other state lies 0.6 meV per Fe higher. The list leaves out further states, from +117 up.", "The Fe ions lie on a symmetry axis and, by a rough count from the net moment, may have their d level partly filled, and no run started from a Jahn–Teller distortion that alternates from ion to ion. So r²SCAN+U could have missed a gap that needs such a distortion, or an order of the orbitals or charges.", "The electrons with a U may settle in several states, and this is the lowest that a search found in this cell.", "It is a half-metal, with its gap in the minority spin.", "The crystal comes out as a metal with its U, which suits insulators: a U favours moments, and an order of charges or orbitals that would open a gap can be missed."]}}